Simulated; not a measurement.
{"formula": "Er8CoGa3", "space_group": "P6_3mc", "property": "phonon-limited electrical resistivity", "method": {"name": "An attempt at harmonic phonons and their coupling to the electrons by linear response in r²SCAN, without spin–orbit coupling", "program": "our DFT code", "known_error": "In our tests it gave 0.35 to 1.6 times the measured resistivities of 37 compounds, and typically 0.85 times, but no crystal in those tests has 4f moments."}, "notes": ["The remaining notes are on the crystal's structure and ground state.", "Er is calculated as trivalent, with its 4f electrons held in the core, so their moment and levels are left out. Its PAW file is pslibrary's, regenerated with an added f projector that was set by agreement with VASP."], "caution": "The crystal's structure or ground state is in some doubt; see the notes after the results.", "values": {"resistivity_300K_microohm_cm": null}, "structure": {"cell": {"a": 9.839, "c": 6.839}, "sites": [["Er", "2a", 0, 0, 0], ["Er", "2b", "1/3", "2/3", 0.0975], ["Er", "6c", 0.1731, 0.8269, 0.7786], ["Er", "6c", 0.4634, 0.5366, 0.4781], ["Co", "2b", "1/3", "2/3", 0.7118], ["Ga", "6c", 0.1637, 0.8363, 0.2279]], "relaxed_in": "r²SCAN", "starting_structure": "a calculated one from the Materials Project"}, "ground_state": {"method": "r²SCAN", "program": "our DFT code", "energy_above_hull_meV_per_atom": 0, "magnetic_order_without_4f_moments": "none"}, "notes_on_the_results": {"notes": ["No value is given. On its mesh of k-points, and without spin–orbit coupling, r²SCAN gives it a gap of about 0.1 eV, so the linear response wasn't started. The crystal may be a semiconductor, or a semimetal whose small pockets that mesh misses.", "The remaining notes are on the crystal's structure and ground state.", "The ground state's bands, in r²SCAN, touch or overlap only slightly, and that functional can close a real gap."]}, "run_times": {"this_property": ["Our DFT code, r²SCAN single point, 2 runs (24 atoms): 76 s (36 k-points) and 93 s (96 k-points) on 4 vCPUs (Intel Xeon).", "Our DFT code, r²SCAN relaxation (24 atoms, 96 k-points, 2 steps): 36 s on 16 vCPUs (Intel Xeon).", "Together these used 21 vCPU-minutes."]}}